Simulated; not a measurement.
{"formula": "SrZr4Te8", "space_group": "C2/m", "property": "band gap", "method": {"name": "HSE06, without phonons or spin–orbit coupling, but for the values that name the coupling", "program": "dft", "known_error": "In our tests HSE06 closed several narrow gaps, of up to 0.3 eV, and an optical one of 0.75 eV. A zero can also be false where the real crystal has a lower symmetry."}, "notes": ["The calculation keeps the crystal's symmetry, so it could miss a gap that needs orbitals or charges to order, or atoms to pair."], "values": {"band_gap_eV": 0.0, "band_gap_with_spin_orbit_eV": 0.0}, "structure": {"cell": {"a": 13.918, "b": 8.037, "c": 10.502, "beta": 130.87}, "sites": [["Sr", "2a", 0, 0, 0], ["Zr", "4h", 0, 0.2612, 0.5], ["Zr", "4i", 0.2539, 0, 0.5003], ["Te", "4i", 0.0261, 0, 0.7156], ["Te", "4i", 0.4706, 0, 0.2703], ["Te", "8j", 0.2246, 0.2555, 0.2766]], "relaxed_in": "r²SCAN+rVV10", "starting_structure": "a calculated one from the Alexandria database"}, "ground_state": {"method": "r²SCAN+rVV10", "program": "dft", "energy_above_hull_meV_per_atom": 44, "band_gap_eV": 0.0, "band_gap_with_spin_orbit_eV": 0.0, "magnetic_order": "none"}, "notes_on_the_results": {"notes": ["When HSE06 is made self-consistent with spin–orbit coupling, there is still no gap."]}, "run_times": {"this_property": ["HSE06 single point with band energies (13 atoms, 32 k-points, bands at 5 k-points): 43 s on 32 vCPUs (Intel Xeon).", "r²SCAN+SOC single point with band energies (13 atoms, 4×4×4 k-mesh, with a search for the band edges over many further k-points): 35 s on 16 vCPUs (AMD EPYC).", "HSE06+SOC single point with band energies (13 atoms, 32 k-points, bands at 2 k-points): 5.6 min on 16 vCPUs (AMD EPYC).", "r²SCAN single point (13 atoms, 24 k-points): 13 s on 4 vCPUs (AMD EPYC).", "r²SCAN single point (13 atoms, 192 k-points): 13 s on 16 vCPUs (AMD EPYC).", "r²SCAN single point with band energies (13 atoms, 100 k-points, bands at 149 k-points): 19 s on 16 vCPUs (AMD EPYC).", "Together these used 2.2 vCPU-hours."]}}